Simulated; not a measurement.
{"formula": "KCr3Se3", "space_group": "P6_3/m", "property": "lattice thermal conductivity", "of": {"temperature_K": 600}, "method": {"name": "the phonons' Boltzmann equation with three-phonon, four-phonon and isotope scattering but none by spins, and wave-like tunnelling between branches, on forces from r²SCAN", "program": "The DFT code, phono3py 4.13 and FourPhonon 1.3, with our own scripts for the force constants", "known_error": "In our test of r²SCAN near 300 K on 7 crystals with such strongly damped phonons, it was typically a factor of 1.4 from the measured value, and mostly too low. None of those was a metal or a magnet, or held hydrogen."}, "notes": ["The crystal is taken as perfectly ordered, and any mixing of its elements on one kind of site, as in a solid solution, would usually lower the conductivity, and greatly if their masses differ widely.", "The conductivity is a mean over directions, for the perfect lattice as it is at 0 K, whether or not that survives to this temperature.", "The force constants were fitted to the forces in 86 randomly displaced supercells, with Born charges found by perturbation theory with PBEsol+U, on the crystal as relaxed in that, with a U of 2.8 eV on Cr.", "The forces are those of the antiferromagnetic state that was calculated, at 0 K. Heat that the spins carry is left out, and so is their scattering of phonons. That scattering would lower the lattice's part, above all where the spins are disordered. In our test at 300 K, MnF₂, MnO and MnTe, and NiO and Fe₂O₃ with a U, came out at 0.7 to 1.4 times their measured conductivities, but Cr₂O₃ at 3.4 times.", "The strongest bonds set the cubic forces' share, which says little of a loosely held atom.", "The carriers' medians are weighted by the heat that each mode carries, and that of the free path needn't be the product of the other two. These medians follow whichever modes still carry the heat, so more scattering can raise them.", "The carriers' speed along a direction is only its part that way, and the figures that name no direction are of the mean.", "Branches are counted from the lowest at each wavevector.", "The phonons' mesh has 637 wavevectors, and a listed mode's share of the heat is that of all its equivalent wavevectors together. The modes nearest Γ also stand for the longer waves that the mesh misses, so their shares, and those of the lowest frequencies, depend on the mesh. The four-phonon rates are sampled at random, so the lifetime and share of a mode that is scattered mostly that way can be far off.", "Tunnelling between branches is in the conductivity, and is left out of the shares of the heat and of the medians.", "The heat capacity and the diffusivity too are the vibrations' alone.", "Wavevectors q are in the reciprocal axes of the conventional cell.", "The remaining notes are on the crystal's structure and ground state.", "r²SCAN can choose the wrong magnetic order, or give one to a crystal that really has none.", "r²SCAN puts the magnetic metals Cr, Fe and Co too low in energy beside many of their compounds, so this crystal's energy above the hull may be too high."], "caution": "Some of these results are doubtful; see the notes after them.", "values": {"conductivity_W_per_m_K": 1.0, "conductivity_by_axis_W_per_m_K": {"a": 0.28, "b": 0.28, "c": 2.4}, "isotopically_pure_conductivity_W_per_m_K": 1.0, "conductivity_in_100_nm_grains_W_per_m_K": 0.89, "conductivity_by_axis_within_one_100_nm_grain_W_per_m_K": {"a": 0.25, "b": 0.25, "c": 2.2}, "frequency_below_which_heat_is_carried_in_100_nm_grains_cm-1": {"50%": 56, "90%": 172}, "percent_of_heat_by_the_lowest_three_branches_in_100_nm_grains": 52, "lattice_thermal_diffusivity_mm2_per_s": 0.56, "isochoric_heat_capacity_MJ_per_m3_K": 1.77, "heat_carriers": {"median_free_path_nm": 5.4, "median_speed_km_per_s": 1.7, "median_lifetime_ps": 2.6, "percent_of_heat_capacity_that_carries_half_the_heat": 2.3}, "heat_carriers_along_the_best_direction": {"median_speed_km_per_s": 1.7, "median_lifetime_ps": 2.4, "percent_of_heat_capacity_that_carries_half_the_heat": 2.5}, "heat_carriers_along_the_worst_direction": {"median_speed_km_per_s": 1.1, "median_lifetime_ps": 7.9, "percent_of_heat_capacity_that_carries_half_the_heat": 0.18}, "frequency_below_which_heat_is_carried_cm-1": {"50%": 54, "90%": 143}, "percent_of_heat_by_frequency_cm-1": {"0 to 25": 14, "25 to 50": 33, "50 to 75": 23, "75 to 100": 10, "100 to 125": 6, "125 to 150": 5, "150 to 175": 1, "175 to 200": 2, "200 to 225": 4, "over 225": 3}, "percent_of_heat_by_branch": {"1": 16, "2": 14, "3": 25, "4": 15, "5": 2, "6": 3, "7 to 42": 25}, "modes_that_carry_the_most_heat": [{"branch": 3, "at": "q = (1/7, 0, 1/13)", "equivalent_wavevectors": 12, "frequency_cm-1": 29, "speed_km_per_s": 4.3, "lifetime_ps": 7.5, "percent_of_heat": 6.1}, {"branch": 3, "at": "q = (0, 0, 1/13)", "equivalent_wavevectors": 2, "frequency_cm-1": 27, "speed_km_per_s": 4.7, "lifetime_ps": 30, "percent_of_heat": 5.6}, {"branch": 2, "at": "q = (1/7, 0, 1/13)", "equivalent_wavevectors": 12, "frequency_cm-1": 18, "speed_km_per_s": 2.1, "lifetime_ps": 11, "percent_of_heat": 2.0}, {"branch": 4, "at": "q = (1/7, 0, 2/13)", "equivalent_wavevectors": 12, "frequency_cm-1": 54, "speed_km_per_s": 4.2, "lifetime_ps": 3.1, "percent_of_heat": 1.9}, {"branch": 1, "at": "q = (1/7, 0, 0)", "equivalent_wavevectors": 6, "frequency_cm-1": 8, "speed_km_per_s": 1.3, "lifetime_ps": 38, "percent_of_heat": 1.7}, {"branch": 3, "at": "q = (1/7, 1/7, 1/13)", "equivalent_wavevectors": 12, "frequency_cm-1": 33, "speed_km_per_s": 3.5, "lifetime_ps": 3.7, "percent_of_heat": 1.7}, {"branch": 3, "at": "q = (1/7, 0, 0)", "equivalent_wavevectors": 6, "frequency_cm-1": 16, "speed_km_per_s": 2.6, "lifetime_ps": 9.8, "percent_of_heat": 1.6}, {"branch": 1, "at": "q = (1/7, 0, 1/13)", "equivalent_wavevectors": 12, "frequency_cm-1": 13, "speed_km_per_s": 1.6, "lifetime_ps": 12, "percent_of_heat": 1.5}], "heat_capacity_weighted_anharmonic_linewidth_percent_of_frequency": 4.6, "that_linewidth_without_four_phonon_scattering_percent": 2.8, "cubic_forces_at_classical_thermal_displacements_percent_of_harmonic": 30, "four_phonon_percent_of_heat_carrying_phonons_scattering": 25, "tunnelling_percent_of_conductivity": 13}, "structure": {"cell": {"a": 9.083, "c": 4.52}, "sites": [["K", "2c", "1/3", "2/3", 0.25], ["Cr", "6h", 0.0365, 0.2063, 0.25], ["Se", "6h", 0.3487, 0.2866, 0.25]], "relaxed_in": "r²SCAN", "starting_structure": "a guess, made by putting other elements into another crystal's structure, and relaxing or resizing it with learned potentials"}, "ground_state": {"method": "r²SCAN", "program": "dft", "energy_above_hull_meV_per_atom": 8, "magnetic_order": "antiferromagnetic"}, "notes_on_the_results": {"notes": ["The conductivity would be 41% higher without four-phonon scattering, and 4% lower in the relaxation-time approximation.", "Our own correction for the longest sound waves, which phono3py's mesh samples poorly, gives 7% of the conductivity.", "The grains' walls are taken to scatter every phonon. The conductivity in grains includes 0.13 W/(m K) of tunnelling, which was calculated again with the walls' scattering added to the modes' widths. The values by axis within one grain include tunnelling.", "Tunnelling isn't calculated again for the mean values without four-phonon scattering and with one isotope of each element, but is held at 0.13 W/(m K).", "By the fitted force constants, the lowest optical mode at Γ is 40 cm⁻¹, moving the atoms mostly perpendicular to c, with 80% of its kinetic energy on Se and 20% on Cr; and the lowest mode of the waves that double the cell, at M, is 23 cm⁻¹, moving the atoms mostly perpendicular to c, with 55% of its kinetic energy on Se and 39% on Cr. Under 40 cm⁻¹ the fit can be off by tens of cm⁻¹, and can hide a weak instability. A mode can be low because its atoms are heavy, so these shares needn't show which atom is held most loosely.", "At 600 K its phonons are strongly damped. Heat then also shifts their frequencies, which is left out, and can change the value by a third or more.", "A separate calculation of its harmonic spectrum, by frozen waves, found no imaginary mode at its own wavevectors.", "The remaining notes are on the crystal's structure and ground state.", "Without a U, the gap in r²SCAN of a compound with moments on an open d shell can be several times too narrow."]}, "run_times": {"this_property": ["Drawing of randomly displaced supercells: 2 s on 4 vCPUs (AMD EPYC).", "r²SCAN single point, 90 runs (spin-polarised): from 12 s (56 atoms, 4 k-points) to 2.1 min (70 atoms, 8 k-points) on 16 vCPUs, summing to 67 min.", "PBEsol+U single point, 5 runs (14 atoms, spin-polarised): from 14 s (45 k-points) to 36 s (200 k-points) on 4 vCPUs (Intel Xeon), summing to 1.7 min.", "PBEsol+U single point (14 atoms, 288 k-points, spin-polarised): 21 s on 16 vCPUs (Intel Xeon).", "PBEsol+U search for the lowest filling of the orbitals, 2 runs (14 atoms, 16 k-points, spin-polarised, light settings): 18 to 20 s each on 4 vCPUs (Intel Xeon).", "PBEsol+U relaxation (14 atoms, 112 k-points, spin-polarised, 5 steps): 18 s on 16 vCPUs (Intel Xeon).", "PBEsol+U single point with band energies, 2 runs (14 atoms, 200 k-points, spin-polarised): 14 s (bands at 58 k-points) and 29 s (bands at 25 k-points) on 16 vCPUs.", "PBEsol+U DFPT permittivity and Born charges with their ground state (14 atoms, 200 k-points, 360-point k-mesh for the density and further k-points of its own for the field's response, spin-polarised): 3.3 min on 32 vCPUs (Intel Xeon).", "phono3py and FourPhonon, phonon Boltzmann transport with three-phonon scattering and randomly sampled four-phonon processes, after a fit of force constants to given forces (14 atoms, 637 three-phonon q-points): 3.3 min on 16 vCPUs (Intel Xeon).", "Together these used 21 vCPU-hours."]}}